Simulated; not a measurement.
{"property": "XPS core-level shifts at a defect", "host": "diamond", "formula": "C", "space_group": "Fd-3m", "defect": "B on a site of C next to a vacancy of C", "symbol": "B_C–v_C(+1)", "charge": 1, "series": ["Core-level shifts of B in diamond", "Core-level shifts of the host's atoms around a guest on a site of C next to a vacancy of C in diamond"], "method": "Every value is calculated by DFT, and not measured, in the plane-wave PAW program VASP 6.6.1. The cell has 216 sites, on a lattice from r²SCAN in our DFT code, with one mean-value k-point, a cutoff of 410 eV and the PAW files B_GW and C. The start is the lowest state of this charge in an earlier search of many sites, shapes and spins, in r²SCAN and HSE06. Its relaxation is in the meta-GGA r²SCAN, as a closed shell. That state's bonds, charges and core levels are used to choose at most three atoms, within 5.5 Å of the defect. On that structure, r²SCAN, the screened hybrid HSE06 and the GGA PBEsol give each one's binding energy as the difference of two total energies (ΔSCF), without and with a whole core hole. Its electron leaves the cell, the valence electrons relax, and the atoms and the other core electrons are held. The hole has no spin, and there is no spin–orbit coupling. Such an energy holds a constant of the PAW file, so only its shift is given, from a reference in the same supercell. Our own code aligns each cell with the perfect one by its far atoms' core levels, and takes out the potential of a charged defect's images, as Kumagai and Oba's point charges (Phys. Rev. B 89, 195205) in the crystal's calculated static permittivity. The warm-ups start from neutral atoms' density, which in a charged cell draws a harmless warning from VASP's mixer (BRMIX).", "definitions": "A positive shift is to a higher binding energy. It's that between two peaks of one sample, with one Fermi level, in the limit of few defects. A defect that moves the Fermi level also moves all the peaks together, which isn't counted. A charged defect's own potential is counted, with no screening by free carriers or by a nearby defect of the other sign. The initial-state part is from the Kohn–Sham core level in the ground state, and the screening part is the rest, which is negative where the electrons screen the hole better than at the reference. The final state is the one that an SCF with a closed shell reached, and there are no satellites, widths or intensities. Few atoms lie beside a dilute defect, so a shift doesn't show that its peak could be seen. A small v is a vacancy.", "lab_check": "This method missed its lab check, whose mark was a mean miss of 25%. On 36 shifts of a host's atom with one or two known bonds changed, r²SCAN's mean miss was 0.63 eV, or 56% of the measured shifts' mean size (59% in HSE06 and 52% in PBEsol). Of the 34 that were measured at 0.3 eV or more, it gave 33 the right sign and 1 almost no shift, but it gave the smaller shift of Si–H in silicon the wrong sign. All are lines of O, C, Si, Ge or As, so no metal's line was checked, and none was measured at a lone defect in a bulk crystal. They are of the same bond at a surface, at an interface or in a film, where its strain, screening and charge differ. Our shift was too large in 13 of the 14 where our defect was charged (mostly O–H), and too small in 15 of the 22 where it was neutral. On 6 shifts between two forms of a guest, mostly in heavily doped or implanted samples, r²SCAN's mean miss was 2.55 eV (89%), with every sign right. Most of that miss is from two shifts in SiO₂ between forms of opposite charge, which it made about 2.5 times too large.", "known_error": "In our tests in r²SCAN, a cell about twice as large moved 35 shifts at 16 charged defects by a mean 0.02 eV (1.5% of their mean size) and at most 0.08, and 12 shifts at 6 neutral ones by a mean 0.04 eV (6%) and at most 0.15, at a deep defect in silicon. A cutoff of 600 eV with harder PAW files for the light elements moved 20 shifts by a mean 0.01 eV (0.7%). Like atoms' core levels in the perfect cells differ by up to 0.04 eV, and mostly by under 0.01, so a shift of under 0.1 eV means little. Searching 61 defects again, with three times the random moves, found a lower state at 7 of their 183 stable charges (4%).", "notes": ["With one k-point, atoms that should be alike beside a deep defect in silicon can differ in their places and shifts, and the most shifted of them is the one given. This host has shown the same error.", "In our test on one pair of gas molecules, the frozen core of this PAW file for B made the B 1s shift 7% larger than all-electron ΔSCF's in PySCF."], "lines": [{"line": "B 1s", "atom": "B1", "which": "the defect's own B", "neighbours_in_r²SCAN": "3 C at 1.54 Å", "against": "the line of B_C(-1) in the same crystal", "note": "With the hole the far atoms feel only part of the charge that they do of a hole in the perfect crystal (67% in r²SCAN and 68% in PBEsol). So some charge may have fallen towards that hole, or another final state may lie close by, and this shift is less sure.", "shift_eV": {"r²SCAN": 3.15, "HSE06": 3.41, "PBEsol": 3.08}, "agreement_between_methods": "The three methods agree on the sign. They span 0.33 eV, or 10% of their mean size.", "parts_in_r²SCAN_eV": {"initial_state": 3.65, "screening": -0.5}, "alignment_and_images_included_in_r²SCAN_eV": 1.12, "reference_sites_in_r²SCAN": [{"neighbours": "4 C at 1.58 Å"}]}, {"line": "C 1s", "atom": "C4", "which": "the C whose bonds the defect changes most, or one of several such, which is on or near a site of its own, 1.5 Å from the nearest part of the defect", "neighbours_in_r²SCAN": "3 C at 1.53 to 1.56 Å and 1 B at 1.54 Å", "against": "the line of C in the perfect crystal", "shift_eV": {"r²SCAN": -0.39, "HSE06": -0.39, "PBEsol": -0.38}, "agreement_between_methods": "The three methods agree on the sign. They span 0.01 eV, or 3% of their mean size.", "parts_in_r²SCAN_eV": {"initial_state": -0.4, "screening": 0.01}, "alignment_and_images_included_in_r²SCAN_eV": 0.47, "reference_sites_in_r²SCAN": [{"neighbours": "4 C at 1.54 Å"}]}, {"line": "C 1s", "atom": "C5", "which": "of the C at and around the defect, the one with the largest initial-state shift, which is on or near a site of its own, 1.7 Å from the nearest part of the defect", "neighbours_in_r²SCAN": "3 C at 1.49 to 1.50 Å", "against": "the line of C in the perfect crystal", "no_value": {"r²SCAN": "With the core hole, the far atoms feel about half of the usual charge or less, by a rough test of ours. So unless a filled defect level is only polarised, the valence band may have given the defect much of an electron, leaving a hole spread over the cell, whose energy this cell can't give."}}], "structure_in_r²SCAN": {"shape": "One B lies on a 4-fold site of C, with 3 C at 1.54 Å. A 4-fold site of C is empty, 1.67 Å from the B.", "largest_force_eV_per_Å": 0.03, "triplet_above_the_closed_shell_at_this_structure_and_k_point_eV": 1.17, "references": {"B_C(-1)": "One B lies on a 4-fold site of C, with 4 C at 1.58 Å."}, "primitive_cell_Å": ["0.0000 1.7799 -1.7799", "-1.7799 -1.7799 0.0000", "0.0000 1.7799 1.7799"], "supercell_matrix": [[-3, 0, 3], [-3, 0, -3], [-3, -6, -3]], "nearest_image_Å": 10.7}, "run_times": ["r²SCAN relaxation in VASP, with core levels and a triplet's single point, 2 runs (215 to 216 atoms): 262 to 444 s each on 16 vCPUs (AMD EPYC).", "r²SCAN relaxation of the perfect cell in VASP, with core levels and Bader charges (216 atoms): 156 s on 16 vCPUs (AMD EPYC).", "r²SCAN single point in VASP, and its Bader charges in critic2 (216 atoms): 141 s on 16 vCPUs (AMD EPYC).", "r²SCAN single points without a core hole and with each, in VASP, from a semilocal warm-up, 3 runs (215 to 216 atoms): 139 to 441 s each on 16 vCPUs (AMD EPYC, Intel Xeon).", "HSE06 single point without a core hole, in VASP, from a semilocal warm-up, 3 runs (215 to 216 atoms): 299 to 385 s each on 16 vCPUs (AMD EPYC).", "HSE06 single point with a core hole, in VASP, from a semilocal warm-up, 4 runs (215 to 216 atoms): 296 to 548 s each on 16 vCPUs (AMD EPYC).", "PBEsol single points without a core hole and with each, in VASP, from a semilocal warm-up, 3 runs (215 to 216 atoms): 114 to 350 s each on 16 vCPUs (AMD EPYC).", "PBEsol single point without a core hole, in VASP, from a semilocal warm-up (216 atoms): 80 s on 16 vCPUs (AMD EPYC)."]}